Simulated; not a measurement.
{"formula": "Nd2Tc2O7", "space_group": "Fd-3m", "property": "orbital make-up of the electronic states", "method": {"name": "r²SCAN, with Löwdin's projections of the states", "program": "our DFT code", "known_error": "In our tests on 61 crystals, our DFT code and VASP agreed within 0.05 eV on a centre and 1 point on a share nine times in ten, but another choice of orbitals often changes a share by 10 to 60% of itself, and typically moves a centre by 0.1 eV, or by 0.3 for an early metal's d and 0.7 for a metal's p."}, "notes": ["Our DFT code projects the states on free atoms' orbitals, made orthogonal by Löwdin's method, and our own script averages over energy, so counts and shares are approximate.", "A shell's centre is the mean energy of the middle 80% of its filled states, over all its element's atoms, and its marks are the means around their 10% and 90% points. Its count includes its share of the bonds, so a formally empty shell has one too.", "What a shell has below the lowest energy that is counted, as in the 2s bands of N, O and F, is left out, so its count can be short.", "Energies are from the valence-band top, and states are counted down to −12 eV. A shell may have gaps between its marks, so its centre is a mean and needn't be a level. Weight in a distant band can pull a mark far out, and the centre too.", "The shares of the highest filled and the lowest empty state are means over any states that are degenerate with them. Those within 0.3 eV can differ, since a flatter band nearby can outweigh that state.", "The rest of the states lies in shells that aren't named, such as most elements' outer s, or in no orbital, as between the atoms. Most metals' empty p shells aren't projected on, so their neighbours' counts and shares take in part of that weight.", "The d shell of Nd is wide enough to take in part of the neighbours' states, so its weight in the filled states can be too high.", "The remaining notes are on the crystal's structure and ground state.", "Nd is calculated as trivalent, with its 4f electrons held in the core, so their moment and levels are left out. Its PAW file is pslibrary's, regenerated with an added f projector that was set by agreement with VASP.", "r²SCAN can choose the wrong magnetic order, or give one to a crystal that really has none."], "caution": "The crystal's structure or ground state is in some doubt; see the notes after the results.", "values": {"filled_shells": {"Nd 5d": {"electrons_per_atom": 1.2, "centre_eV": -4.4, "lower_mark_eV": -5.9, "upper_mark_eV": -2.4}, "Tc 4d": {"electrons_per_atom": 4.7, "centre_eV": -3.41, "lower_mark_eV": -6.4, "upper_mark_eV": -0.4}, "O 2p": {"electrons_per_atom": 4.9, "centre_eV": -3.94, "lower_mark_eV": -6.1, "upper_mark_eV": -2.1}}, "shares_within_0.3_eV_of_the_valence_band_top_percent": {"Tc 4d": 60, "O 2p": 35, "Nd 5d": 2, "the rest": 2}, "shares_within_0.3_eV_of_the_conduction_band_bottom_percent": {"Tc 4d": 83, "O 2p": 12, "Nd 5d": 2, "the rest": 3}, "shares_of_the_highest_filled_state_percent": {"Tc 4d": 59, "O 2p": 37, "Nd 5d": 1, "the rest": 2}, "shares_of_the_lowest_empty_state_percent": {"Tc 4d": 85, "O 2p": 8, "Nd 5d": 3, "the rest": 4}}, "structure": {"origin_choice": 2, "cell": {"a": 10.449}, "sites": [["Nd", "16c", 0, 0, 0], ["Tc", "16d", 0.5, 0.5, 0.5], ["O", "8a", 0.125, 0.125, 0.125], ["O", "48f", 0.42, 0.125, 0.125]], "relaxed_in": "r²SCAN", "starting_structure": "a calculated one from the Materials Project"}, "ground_state": {"method": "r²SCAN", "program": "our DFT code", "energy_above_hull_meV_per_atom": 0, "magnetic_order_without_4f_moments": "antiferromagnetic"}, "notes_on_the_results": {"notes": ["The remaining notes are on the crystal's structure and ground state.", "In its magnetic order, a distortion shifts atoms by up to 0.03 Å, which is averaged out in the structure that is given.", "Without a U, the gap in r²SCAN of a compound with moments on an open d shell can be several times too narrow."]}, "run_times": {"this_property": ["Our DFT code, r²SCAN single point with density of states (44 atoms, 48 k-points, 384-point k-mesh for the density of states, spin-polarised): 3.5 min on 16 vCPUs (AMD EPYC)."]}}